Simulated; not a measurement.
{"formula": "Cs2Mg5Sn3", "space_group": "I4/mmm", "property": "Mössbauer parameters", "of": {"nucleus": "119Sn"}, "method": {"name": "r²SCAN", "program": "dft", "known_error": "In our tests its isomer shifts missed 27 measured ones by 0.12 mm/s on average, and its splittings were typically a quarter off, and too large for tin(II)."}, "notes": ["The parameters are for atoms at rest. Velocities are for the γ ray of 23.87 keV. The splitting has the sign of eQVzz, for the excited level's tabulated quadrupole moment Q of −132 mb (Stone, IAEA, INDC(NDS)-0833, 2021). A site's number counts its element's sites in the structure's order.", "The isomer shift is against CaSnO₃ or SnO₂, from the density at the nucleus by a straight line that is fitted to the measured shifts of 27 sites. How well it ranks similar crystals hasn't been tested.", "Spin–orbit coupling is left out, which can move the gradients at and beside Sn. In our tests it moved some heavy elements' by next to nothing, and Bi's in Bi₂Se₃ by over half."], "structure": {"cell": {"a": 5.066, "c": 24.611}, "sites": [["Cs", "4e", 0, 0, 0.3018], ["Mg", "2a", 0, 0, 0], ["Mg", "8g", 0, 0.5, 0.0734], ["Sn", "2b", 0, 0, 0.5], ["Sn", "4e", 0, 0, 0.1296]], "relaxed_in": "r²SCAN", "starting_structure": "a calculated one, made by putting other elements into a structure from the Materials Project or the Crystallography Open Database and relaxing it with the learned potential PET-OMat"}, "values": {"sites": {"Sn1": {"isomer_shift_mm_per_s": 1.99, "quadrupole_splitting_mm_per_s": 1.08, "Vzz_1e21_V_per_m2": -13.1, "asymmetry": 0, "Vzz_axis": "along c"}, "Sn2": {"isomer_shift_mm_per_s": 1.99, "quadrupole_splitting_mm_per_s": -0.8, "Vzz_1e21_V_per_m2": 9.6, "asymmetry": 0, "Vzz_axis": "along c (towards a neighbouring Mg)"}}, "mean_isomer_shift_mm_per_s": 1.99}, "ground_state": {"method": "r²SCAN", "program": "dft", "energy_above_hull_meV_per_atom": 0, "magnetic_order": "none"}, "notes_on_the_results": {"notes": ["By Löwdin's projections, Sn1's valence shell holds 1.77 s and 4.31 p electrons, of which the p orbital along the axis of Vzz holds 1.51 electrons, and the two across it 1.40 each on average; Sn2's valence shell holds 1.62 s and 3.93 p electrons, of which the p orbital along the axis of Vzz holds 1.26 electrons, and the two across it 1.33 each on average. These counts move charge from anions to cations, so they compare only between sites with like neighbours, and to about 0.03 electron. In our tests an imbalance of under 0.2 electron followed the gradient poorly. In a few test crystals an s electron was worth about +3.6 mm/s of shift, and a p electron −0.4."]}, "run_times": {"this_property": ["r²SCAN single point with electric field gradients, 2 runs (10 atoms): 5 s (675 k-points) and 17 s (1,600 k-points) on 16 vCPUs.", "r²SCAN single point (10 atoms, 288 k-points): 34 s on 4 vCPUs (Intel Xeon).", "Together these used 8.1 vCPU-minutes."]}}